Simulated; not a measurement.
{"formula": "Zr2Pt2SnGe", "space_group": "Pm", "property": "band gap", "method": {"name": "HSE06, without phonons or spin–orbit coupling, but for the values that name the coupling", "program": "dft", "known_error": "In our tests on nine compounds of Pd, Pt or Ir without moments, none an oxide, fluoride or chloride, HSE06 missed the measured gap by 0.3 eV on average, either way."}, "notes": ["The change that spin–orbit coupling makes to the gap is from HSE06 made self-consistent with it.", "HSE06's band edges weren't searched for again with the coupling, so its gap with that may really be narrower."], "caution": "The crystal's structure or ground state is in some doubt; see the notes after the results.", "structure": {"cell": {"a": 10.871, "b": 4.439, "c": 10.874, "beta": 109.5}, "sites": [["Zr", "1a", 0, 0, 0], ["Zr", "1a", 0.2441, 0, 0.7518], ["Zr", "1a", 0.4936, 0, 0.4896], ["Zr", "1a", 0.7492, 0, 0.2475], ["Zr", "1b", 0.1213, 0.5, 0.3671], ["Zr", "1b", 0.3699, 0.5, 0.1227], ["Zr", "1b", 0.6267, 0.5, 0.8768], ["Zr", "1b", 0.8688, 0.5, 0.6216], ["Pt", "1a", 0.244, 0, 0.9993], ["Pt", "1a", 0.497, 0, 0.7473], ["Pt", "1a", 0.741, 0, 0.4919], ["Pt", "1a", 0.9981, 0, 0.2439], ["Pt", "1b", 0.1202, 0.5, 0.627], ["Pt", "1b", 0.3697, 0.5, 0.3662], ["Pt", "1b", 0.627, 0.5, 0.1278], ["Pt", "1b", 0.8777, 0.5, 0.8773], ["Sn", "1a", 0.4976, 0, 0.9989], ["Sn", "1a", 0.747, 0, 0.7472], ["Sn", "1a", 0.9967, 0, 0.4972], ["Sn", "1b", 0.371, 0.5, 0.6219], ["Ge", "1a", 0.246, 0, 0.2456], ["Ge", "1b", 0.121, 0.5, 0.8736], ["Ge", "1b", 0.6211, 0.5, 0.3703], ["Ge", "1b", 0.8735, 0.5, 0.1226]], "relaxed_in": "r²SCAN", "starting_structure": "a calculated one from the Open Quantum Materials Database"}, "values": {"band_gap_eV": 1.41, "gap_type": "direct", "valence_top_at": "Γ", "conduction_bottom_at": "Γ", "least_direct_gap_eV": 1.41, "band_gap_with_spin_orbit_eV": 1.27, "least_direct_gap_with_spin_orbit_eV": 1.27}, "ground_state": {"method": "r²SCAN", "program": "dft", "energy_above_hull_meV_per_atom": 14, "band_gap_eV": 1.21, "band_gap_with_spin_orbit_eV": 1.07, "magnetic_order": "none"}, "notes_on_the_results": {"notes": ["The remaining notes are on the crystal's structure and ground state.", "The ground state's band edges weren't searched for again with spin–orbit coupling, so its gap with that may be too wide."]}, "run_times": {"this_property": ["HSE06 single point with band energies (24 atoms, 48 k-points, bands at 4 k-points): 1.7 min on 32 vCPUs (AMD EPYC).", "HSE06 single point (24 atoms, 12 k-points): 34 s on 16 vCPUs (AMD EPYC).", "HSE06+SOC single point (24 atoms, 12 k-points): 3.4 min on 32 vCPUs (AMD EPYC).", "Together these used 2.9 vCPU-hours."]}}